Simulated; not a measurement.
{"formula": "RhGa2Ge", "space_group": "Cmcm", "property": "relaxed structure and formation energy", "method": {"name": "r²SCAN", "program": "dft", "known_error": "On alloys and other crystals with few anions or none in our tests, it missed measured formation enthalpies by 0.05 eV per atom and volumes by 1.5% on average. Its competing phases and elements may have used any of our builds. Put on one zero, their energies agreed within 0.13 meV per atom in nine of ten, but about one magnetic run in fifty ended in another state."}, "notes": ["A learned potential took the relaxation's first steps, and DFT finished it. No distortion of lower symmetry was looked for, except any that an order of spins or orbitals brings, so the crystal may be unstable against one.", "The hull is built from a list of measured and predicted phases of these elements, in the same method. Most of those were relaxed by a learned potential and then loosely by DFT, which in a few left the potential's cell as it was.", "In our tests the cohesive energies of 22 transition metals missed by 0.4 eV per atom on average, and a compound carries its elements' errors in proportion.", "The states at the Fermi level are averaged over about 0.1 eV.", "The formation energy is relative to fcc Rh, α-Ga and diamond Ge.", "Our list of phases has no other structure of this formula, so none was compared."], "structure": {"cell": {"a": 3.447, "b": 8.682, "c": 8.591}, "sites": [["Rh", "4c", 0, 0.2211, 0.25], ["Ga", "8f", 0, 0.3629, 0.5382], ["Ge", "4c", 0, 0.9305, 0.25]], "relaxed_in": "r²SCAN", "before_relaxation": {"source": "a calculated one from the Alexandria database", "space_group": "Cmcm", "cell": {"a": 3.446, "b": 8.842, "c": 8.649}, "sites": [["Rh", "4c", 0, 0.225, 0.25], ["Ga", "8f", 0, 0.3635, 0.5382], ["Ge", "4c", 0, 0.9364, 0.25]]}}, "values": {"formation_energy_eV_per_atom": -0.296, "energy_above_hull_meV_per_atom": 138, "cohesive_energy_eV_per_atom": 4.05, "band_gap_eV": 0.0, "states_at_fermi_level_per_eV_per_atom": 0.2, "unenhanced_sommerfeld_coefficient_mJ_per_K2_per_mol_of_atoms": 0.47, "density_g_per_cm3": 8.14, "volume_Å3_per_atom": 16.07, "magnetic_order": "none", "dimensions_of_bonding": 3, "is_polar": false, "nearest_neighbours_Å": {"Ga–Ga": 2.47, "Rh–Ge": 2.51}, "neighbours": {"Rh": "3 Ge (2 at 2.51 and 1 at 2.52 Å) and 6 Ga (4 at 2.61 and 2 at 2.77 Å)", "Ga": "3 Ga (1 at 2.47 and 2 at 2.69 Å), 3 Rh (2 at 2.61 and 1 at 2.77 Å) and 5 Ge (2 at 3.07, 2 at 3.08 and 1 at 3.13 Å)", "Ge": "3 Rh (2 at 2.51 and 1 at 2.52 Å) and 10 Ga (4 at 3.07, 4 at 3.08 and 2 at 3.13 Å)"}, "shortest_distances_of_other_pairs_Å": {"Rh–Rh": 3.45, "Ge–Ge": 3.45}, "lowest_mixture_of_other_formulas": [{"formula": "RhGa2", "space_group": "Pnma", "share_of_atoms": 0.75, "formation_energy_eV_per_atom": -0.578, "structure_is_from": "OQMD"}, {"formula": "Ge", "share_of_atoms": 0.25}], "energy_above_that_mixture_meV_per_atom": 138}, "notes_on_the_results": {"notes": ["No moments survive from a start with parallel spins."]}, "run_times": {"relaxation_and_ground_state": ["The learned potential PET-MAD, first guess at the structure, which DFT may not use (8 atoms): 11 s on 4 vCPUs (Intel Xeon).", "r²SCAN single point, 4 runs (8 atoms): from 9 s (80 k-points, spin-polarised) to 28 s (640 k-points) on 4 vCPUs, summing to 75 s.", "r²SCAN relaxation (8 atoms, 324 k-points, 6 steps): 7 s on 16 vCPUs (AMD EPYC).", "r²SCAN single point with band energies (8 atoms, 384 k-points, bands at 283 k-points): 15 s on 16 vCPUs (Intel Xeon).", "Together these used 12 vCPU-minutes."]}}